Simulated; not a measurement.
{"formula": "BaB2Se4", "space_group": "Cc", "property": "point defect", "of": {"defect": "K on Ba's site"}, "method": {"name": "DD-RSH-CAM supercell at one k-point, with the atoms held where r²SCAN+rVV10 left them after a search in PBEsol, and corrected for its size", "program": "VASP 6.6.1, with our DFT code for the band gap and the permittivities, and pydefect 0.10.1 for the correction", "known_error": "Four deep acceptors' levels were 0.4 to 1.2 eV deeper than measured."}, "notes": ["Charges from +1 to −1 were calculated, in a supercell of 56 atoms whose images lie 11.7 Å apart. There, at one mean-value k-point, away from Γ, VASP relaxed ten defect structures with PBEsol, and then, with r²SCAN+rVV10, the best at each charge that the defect held. A relaxation stops, often at its first step in the second functional, once it is predicted to gain under 4 meV more in the first or 8 meV in the second, and that gain is counted. One that runs out of steps may have up to 50 meV left. The size correction (after Kumagai and Oba) uses a static permittivity of 9.0 to 10.7 by axis.", "Only the nearest neighbours are listed, so longer bonds may be left out.", "The remaining notes are on the crystal's structure and ground state.", "The gap in r²SCAN+rVV10 is typically 20 to 30% too narrow, by our tests."], "structure": {"cell": {"a": 6.927, "b": 16.517, "c": 6.38, "beta": 112.34}, "sites": [["Ba", "4a", 0, 0.1556, 0], ["B", "4a", 0.0821, 0.4798, 0.9101], ["B", "4a", 0.3109, 0.1352, 0.588], ["Se", "4a", 0.105, 0.2191, 0.5301], ["Se", "4a", 0.2712, 0.4854, 0.7311], ["Se", "4a", 0.3088, 0.0475, 0.7906], ["Se", "4a", 0.4904, 0.1399, 0.4133]], "relaxed_in": "r²SCAN+rVV10", "starting_structure": "a guess, made by putting other elements into another crystal's structure, and relaxing or resizing it with learned potentials"}, "values": {"host_band_gap_eV": 3.44, "stable_charges": [0, -1], "further_charges_may_be_stable": true, "transition_levels": [{"charges": "0/-1", "above_valence_band_eV": 0.55, "below_conduction_band_eV": 2.89}]}, "ground_state": {"method": "r²SCAN+rVV10", "program": "our DFT code", "energy_above_hull_meV_per_atom": 0, "magnetic_order": "none"}, "notes_on_the_results": {"notes": ["VASP then ran DD-RSH-CAM on three of the defect's structures and on the perfect cell, with the atoms held. Those are the states that were stable in r²SCAN or might become so, and the hybrid hasn't tested any other charge. The valence-band top is the perfect cell's highest level, moved by r²SCAN's step from its k-point to the true top, and the gap of 3.4 eV is DD-RSH-CAM's by our DFT code. DD-RSH-CAM's share of exact exchange falls from 100% at short range to 18% at long range, which is the inverse of the crystal's electronic permittivity, and is half way between at 0.4 Å.", "As the Fermi level rises through the gap, the defect's charge goes from 0 to −1. (0/−1) lies 0.55 eV above the valence-band top and 2.89 eV below the conduction-band bottom. No positive state was found to be stable in the gap (but no starting structure put a second hole into the first one's distortion).", "Counting from the valence-band top, the study from r²SCAN+rVV10's energies, in HSE06's gap of 2.9 eV, has (0/−1) at 0.56 eV. That puts (0/−1) 2.36 eV below HSE06's conduction-band bottom. That study's energy at a charge of 0 isn't plain r²SCAN's, whose self-interaction tends to spread a carrier. The trapped hole's energy is taken from its orbital, as calculated in the same structure without that carrier.", "At a charge of −1, it has 10 Se at 3.33 to 4.15 Å and 4 B at 3.57 to 4.05 Å, where Ba had 10 Se at 3.35 to 4.06 Å and 4 B at 3.56 to 4.00 Å. At a charge of 0, with one unpaired electron and 69% of the atoms' spin on two Se, it has 10 Se at 3.29 to 4.21 Å and 4 B at 3.80 to 3.99 Å, where Ba had 10 Se at 3.35 to 4.06 Å and 4 B at 3.56 to 4.00 Å.", "With self-interaction taken out, the study in r²SCAN traps a hole 0.56 eV from the valence-band top, at a charge of 0. Methods can differ by half an eV or more on such a carrier, even on one structure."]}, "run_times": {"this_property": ["Our DFT code, r²SCAN DFPT permittivity and Born charges with their ground state (14 atoms, 48 k-points, further k-points of its own for the field's response): 35 s on 16 vCPUs (AMD EPYC).", "Our DFT code, RPA@r²SCAN dielectric matrix at one q-point with its ground state (14 atoms, 3 k-points, 1,408 empty bands, 150 eV screening cutoff): 54 s on 16 vCPUs (AMD EPYC).", "Our DFT code, DD-RSH-CAM single point (14 atoms, 32 k-points): 2.8 min on 16 vCPUs (AMD EPYC).", "Our DFT code, DD-RSH-CAM's screened stand-in single point with band energies (14 atoms, 32 k-points, bands at 3 k-points): 3.5 min on 16 vCPUs (AMD EPYC).", "Our DFT code, r²SCAN single point, 2 runs (14 atoms): 16 s (32 k-points) and 33 s (120 k-points) on 4 vCPUs (AMD EPYC).", "Our DFT code, r²SCAN single point with band energies (14 atoms, 32 k-points, bands at 80 k-points): 21 s on 16 vCPUs (AMD EPYC).", "Our DFT code, r²SCAN single point with band energies, 2 runs (14 atoms, 32 k-points): 22 s (bands at 15 k-points) and 26 s (bands at 25 k-points) on 4 vCPUs (AMD EPYC).", "Our DFT code, HSE06 single point with band energies (14 atoms, 32 k-points, bands at 3 k-points): 2.9 min on 16 vCPUs (AMD EPYC).", "Our DFT code, r²SCAN single point with band energies (14 atoms, 60 k-points, bands at 4 k-points): 22 s on 4 vCPUs (AMD EPYC).", "Our DFT code, r²SCAN DFPT Γ-point phonons, permittivity and Born charges with their ground state (14 atoms, 48 k-points, further k-points of its own for the field's response): 75 s on 16 vCPUs (AMD EPYC).", "pydefect, finite-size charge corrections, 21 runs: 2 to 3 s each on 4 vCPUs, summing to 46 s.", "Its runs, timed or not, include those on the perfect crystal, and the semilocal search for the defect's structures."]}}